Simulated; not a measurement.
{"formula": "CsLuGeS3", "space_group": "P2_1/m", "property": "relaxed structure and formation energy", "method": {"name": "r²SCAN+rVV10", "program": "dft"}, "notes": ["A learned potential took the relaxation's first steps, and DFT finished it. No distortion of lower symmetry was looked for, except any that an order of spins or orbitals brings, so the crystal may be unstable against one.", "The hull is built from a list of measured and predicted phases of these elements, in the same method. Most of those were relaxed by a learned potential and then loosely by DFT, which in a few left the potential's cell as it was.", "A label such as S1 counts that element's sites, in the structure's order.", "The formation energy is relative to bcc Cs, hcp Lu (ferromagnetic in r²SCAN+rVV10, unlike the real metal; the moments lower that metal by about 25 meV per Lu atom), diamond Ge and orthorhombic S₈.", "Our list of phases has no other structure of this formula, so none was compared.", "The gap in r²SCAN+rVV10 is typically 20 to 30% too narrow, by our tests."], "structure": {"cell": {"a": 8.724, "b": 3.844, "c": 10.956, "beta": 112.99}, "sites": [["Cs", "2e", 0.2292, 0.25, 0.2728], ["Lu", "2e", 0.6294, 0.25, 0.1535], ["Ge", "2e", 0.1322, 0.25, 0.5611], ["S", "2e", 0.1331, 0.25, 0.7717], ["S", "2e", 0.597, 0.25, 0.9041], ["S", "2e", 0.6744, 0.25, 0.4127]], "relaxed_in": "r²SCAN+rVV10", "before_relaxation": {"source": "a calculated one from the Open Quantum Materials Database", "space_group": "P2_1/m", "cell": {"a": 8.854, "b": 3.895, "c": 11.069, "beta": 112.52}, "sites": [["Cs", "2e", 0.23, 0.25, 0.2711], ["Lu", "2e", 0.6313, 0.25, 0.1514], ["Ge", "2e", 0.1337, 0.25, 0.5656], ["S", "2e", 0.1344, 0.25, 0.7765], ["S", "2e", 0.5904, 0.25, 0.9017], ["S", "2e", 0.6761, 0.25, 0.4086]]}}, "values": {"formation_energy_eV_per_atom": -1.537, "energy_above_hull_meV_per_atom": 35, "cohesive_energy_eV_per_atom": 4.65, "band_gap_eV": 1.38, "gap_is_direct": false, "least_direct_gap_eV": 1.47, "density_g_per_cm3": 4.68, "volume_Å3_per_atom": 28.19, "magnetic_order": "none", "dimensions_of_bonding": 3, "is_polar": false, "nearest_neighbours_Å": {"Ge–S": 2.3, "Lu–S": 2.63, "Cs–S": 3.47}, "neighbours": {"Cs": "7 S at 3.47 to 3.74 Å and 1 Ge at 3.57 Å", "Lu": "6 S (1 at 2.63, 2 at 2.65 and 3 at 2.71 Å) [LuS₆ octahedron, angles 84 to 94°]", "Ge": "3 S (1 at 2.30 and 2 at 2.50 Å) [GeS₃ trigonal pyramid]", "S1": "1 Ge at 2.30 Å, 2 Lu at 2.71 Å and 2 Cs at 3.57 Å", "S2": "3 Lu (1 at 2.63 and 2 at 2.65 Å) and 2 Cs at 3.47 Å", "S3": "2 Ge at 2.50 Å, 1 Lu at 2.71 Å and 3 Cs (1 at 3.58 and 2 at 3.74 Å)"}, "shortest_distances_of_other_pairs_Å": {"Ge–Ge": 2.9, "Lu–Ge": 3.57, "Lu–Lu": 3.76, "Cs–Cs": 3.84}, "lowest_mixture_of_other_formulas": [{"formula": "CsLu3S5", "space_group": "Pnma", "share_of_atoms": 0.5, "formation_energy_eV_per_atom": -2.279, "structure_is_by_analogy": true}, {"formula": "CsGeS2", "space_group": "Pnma", "share_of_atoms": 0.444, "formation_energy_eV_per_atom": -0.973, "structure_is_from": "Alexandria"}, {"formula": "Ge", "share_of_atoms": 0.056}], "energy_above_that_mixture_meV_per_atom": 35}, "notes_on_the_results": {"notes": ["Through its 6 S, Lu shares edges with 4 Lu and 2 Ge. Through its 3 S, Ge shares edges with 2 Lu, and corners with 2 Ge (Ge–S–Ge 101°). That count leaves out Cs.", "No moments survive from a start with parallel spins.", "The band gap is indirect, from a point near k = (0.04, 0.1, −0.04) to Γ. At their nearest, the two edges' k-points lie 0.17 Å⁻¹ apart. The least direct gap lies at Γ. Here k is in the reciprocal axes of the conventional cell."], "on_the_method": {"known_error": "On compounds with a large volume per atom in our tests, it missed measured formation enthalpies by 0.06 eV per atom and volumes by 1.7% on average. Its competing phases and elements may have used any of our builds. Put on one zero, their energies agreed within 0.13 meV per atom in nine of ten, but about one magnetic run in fifty ended in another state."}}, "run_times": {"relaxation_and_ground_state": ["The learned potential PET-MAD, first guess at the structure, which DFT may not use (12 atoms): 10 s on 4 vCPUs (AMD EPYC).", "r²SCAN+rVV10 single point (12 atoms, 30 k-points, spin-polarised): 35 s on 4 vCPUs (Intel Xeon).", "r²SCAN+rVV10 single point (12 atoms, 120 k-points): 12 s on 16 vCPUs (Intel Xeon).", "r²SCAN+rVV10 relaxation (12 atoms, 30 k-points, 7 steps): 6 s on 16 vCPUs (AMD EPYC).", "r²SCAN+rVV10 single point with band energies, 2 runs (12 atoms, 30 k-points): 12 s (bands at 34 k-points) and 16 s (bands at 69 k-points) on 16 vCPUs (Intel Xeon).", "r²SCAN+rVV10 single point with band energies (12 atoms, 30 k-points, bands at 15 k-points): 18 s on 4 vCPUs (Intel Xeon).", "Together these used 16 vCPU-minutes."]}}